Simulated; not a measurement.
{"formula": "Co10Ge3O16", "space_group": "R-3m", "property": "surface energy and band edges", "of": {"face": "(0 0 0 1)", "terminations": ["3 O, with Co3Ge at 1.10 Å beneath it as cut", "O, with 3 Co at 1.23 Å beneath it as cut"]}, "method": {"name": "r²SCAN+U (U = 2.3 eV on Co) on a slab", "program": "dft"}, "notes": ["The cut parts a slightly buckled plane of atoms, and a face that ends in the whole plane can have very different values.", "The cut breaks 29.3 Co–O (2.12 to 2.13 Å) bonds per nm², for the two new faces together.", "The slab's two sides differ, so its energy and stress are their means, and any pair of numbers is in the order of the terminations.", "With a U, the d or f electrons at a face may have several states, and no other was sought.", "The slab is bare and stoichiometric. A learned potential (PET-OMat) chose its cut.", "The remaining notes are on the crystal's structure and ground state.", "In our tests on oxides, the gap in r²SCAN with a U missed measured ones by 0.5 eV on average, and was about as often too wide as too narrow.", "r²SCAN+U can choose the wrong magnetic order, or give one to a crystal that really has none."], "caution": "Some of these results are doubtful; see the notes after them.", "values": {"mean_surface_energy_J_per_m2": null, "ionisation_energy_eV": null, "electron_affinity_eV": null}, "structure": {"cell": {"a": 5.961, "c": 28.994}, "sites": [["Co", "3a", 0, 0, 0], ["Co", "9d", 0.5, 0, 0.5], ["Co", "18h", 0.1633, 0.8367, 0.5853], ["Ge", "3b", 0, 0, 0.5], ["Ge", "6c", 0, 0, 0.311], ["O", "6c", 0, 0, 0.1236], ["O", "6c", 0, 0, 0.3727], ["O", "18h", 0.1496, 0.8504, 0.4622], ["O", "18h", 0.1639, 0.8361, 0.7079]], "relaxed_in": "r²SCAN+U (U = 2.3 eV on Co)", "starting_structure": "a measured one from the Crystallography Open Database", "slab": {"atoms": 87, "thickness_A": 29.0, "surface_cell": {"a": 5.96, "b": 5.96, "gamma": 60.0}}}, "ground_state": {"method": "r²SCAN+U", "program": "dft", "energy_above_hull_meV_per_atom": 0, "magnetic_order": "ferrimagnetic"}, "notes_on_the_results": {"notes": ["As cut, the slab has an electric field inside, from a polar cut or from charge that passes between its sides, and it wasn't relaxed. Another termination of this face needn't have one. Such a field tilts a slab's levels, and makes its energy depend on its thickness. So its figures are unreliable, and none is given as a value."], "on_the_method": {"known_error": "None applies, since it gives no value."}}, "run_times": {"this_property": ["The learned potential PET-OMat, first guess at the structure, which DFT may not use (29 atoms): 16 s on 4 vCPUs (AMD EPYC).", "The learned potential PET-OMat, screening and relaxations of candidate slabs, 6 runs: from 9 s (at most 96 atoms) to 5.8 min (at most 188 atoms, 7 faces) on 16 vCPUs (AMD EPYC), summing to 13 min.", "r²SCAN+U single point, 16 runs (spin-polarised): from 13 s (29 atoms, 48 k-points) to 17 min (116 atoms, 8 k-points, cell with vacuum) on 16 vCPUs, summing to 1.9 h.", "r²SCAN+U single point, 4 runs (spin-polarised, cell with vacuum): from 37 min (87 atoms, 100 k-points) to 82 min (116 atoms, 60 k-points) on 32 vCPUs, summing to 3.6 h.", "r²SCAN+U relaxation in a fixed cell, 5 runs (spin-polarised): from 3.4 min (29 atoms, 48 k-points, 5 steps) to 21 min (87 atoms, 6 k-points, cell with vacuum, 16 steps) on 16 vCPUs, summing to 49 min.", "r²SCAN+U single point, with its SCF unconverged, 4 runs (174 atoms, 8 k-points, spin-polarised, cell with vacuum): 2.2 to 4.3 h each on 32 vCPUs (Intel Xeon), summing to 13 h.", "r²SCAN+U single point, out of memory, 2 runs (174 atoms, 8 k-points, spin-polarised, cell with vacuum): 16 to 38 s each on 32 vCPUs.", "r²SCAN+U single point with band energies (29 atoms, 24 k-points, bands at 1 k-point, spin-polarised): 19 s on 4 vCPUs (AMD EPYC).", "HSE06 single point with band energies (29 atoms, 24 k-points, bands at 1 k-point, spin-polarised): 4.2 min on 16 vCPUs (Intel Xeon).", "Together these used 571 vCPU-hours.", "These runs were for 7 cuts of its faces together."]}}